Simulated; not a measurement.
{"material": "amorphous Si₀.₉Sc₀.₁O₁.₉₅ on InAlAs₂", "family": "amorphous insulators on silicon, germanium and other cubic channels", "design": {"channel": "InAlAs2", "host": "Si", "guest": "Sc", "share": 0.1, "nitrogen": 0}, "what": "one periodic stack of amorphous Si₀.₉Sc₀.₁O₁.₉₅ and InAlAs₂(001), with two interfaces", "formula": "Al24In24Sc6As40O119Si49", "method": "A stack is periodic, with two abrupt interfaces on InAlAs₂(001), and has no native oxide, interlayer, hydrogen or fixed charge. Both of the channel's faces end in Al and In. The insulator has just enough extra anions to take the electrons of the faces' cut bonds. The channel is an unstrained, ordered cell of eight atoms, and not a random alloy. The insulator was melted and quenched between the faces by the learned potential PET-MAD, with every mass set to 25 u, under restraints that keep the channel whole, its back bonds free of anions, the anions apart and the film unpolarised. Then r²SCAN relaxed it for up to about eight steps at one k-point, with the channel's inner planes held, and lined up the two sides by the potentials at their atoms. The insulator's edges are medians over 6 cells of the glass alone, which PET-MAD quenched and r²SCAN relaxed. They are from PBE0 with 1/ε∞ of exact exchange, in one snapshot of PET-MAD's zero-point and 300 K vibrations. The channel's edges are HSE06's at r²SCAN's lattice, with the valence edge raised as spin–orbit coupling raises r²SCAN's. The code is our DFT code, but for the channel's lattice and spin–orbit shift and the glass's ε∞, which are VASP's.", "check_against_measurements": {"summary": "This method failed its check, against internal photoemission from one group on 12 channels and photoemission from seven groups on silicon. Between channels, a change in the insulator's conduction edge over the channel's valence edge was 0.68 eV off (root mean square), where 0.5 was allowed and predicting no change gives 0.70. A change of insulator was 0.69 eV off for electrons, against 0.64, and 0.87 for holes, against 0.92. Without silica, both were about twice as far off as predicting no change. Against internal photoemission, the conduction edges of insulators other than silica lay 0.5 eV too low on silicon, on average, and 0.5 eV too high on germanium. Barriers for holes were 0.7 eV too high on average, and Al₂O₃'s and HfO₂'s on silicon 0.9 to 2.3 eV too high. Nine of the alloy channels weren't compared, SiGe among them. The channel's gap, which the barrier for electrons subtracts, is unchecked, as are the density, the permittivity and the bonds.", "properties": {}}, "caveats": ["The potential feels no long-range field, and it sets where the ions near the interface end up, and so the interface's dipole. Melting eight pairs again in r²SCAN moved their mean barriers by up to 0.7 eV, and the standard errors leave that out.", "A stack has a gap if r²SCAN gives it over 0.3 eV at its one k-point. The others are averaged in, and the mean is unsound if they are the majority.", "By our own rule, a cell is partly crystallised if its cations' strongest Bragg peak is over half a perfect crystal's. Glassy ones have 0.15 to 0.4 of it, and some lie between.", "The hybrid's gaps of these glasses can miss those of real films by about 2 eV either way. Silica's is 9.9 eV against a measured 8.9 (Afanas'ev and Stesmans, 2000)."], "this_stack": {"electron_barrier_ev": 3.691, "hole_barrier_ev": 4.075, "r2scan_gap_at_one_k_point_ev": 1.841}, "mean_of_all_stacks": {"electron_barrier_ev": 3.291, "hole_barrier_ev": 4.475, "percent_with_a_gap": 90.0}, "partly_crystallised": false, "strongest_bragg_peak_of_the_cations": 0.182, "mean_atom_of_the_channel_faces": {"bonds_to_insulator_anions": 2.125, "bonds_to_insulator_cations": 0.062, "bonds_along_the_face": 0.0, "share_with_under_four_bonds": 0.125}, "largest_force_left_ev_angstrom": 0.07, "quench_ps": 13.8, "structure_from_learned_potential": {"lattice_angstrom": [[11.771, 0.0, 0.0], [0.0, 11.771, 0.0], [0.0, 0.0, 34.881]], "sites_fractional": [["Al", 0.9676, 0.9854, 0.435], ["In", 0.2747, 0.2855, 0.421], ["Al", 0.0422, 0.5323, 0.4235], ["In", 0.2621, 0.768, 0.4237], ["Al", 0.4994, 0.9888, 0.4187], ["In", 0.7084, 0.2323, 0.4193], ["Al", 0.5006, 0.5057, 0.4205], ["In", 0.7794, 0.7696, 0.4205], ["As", 0.1143, 0.3785, 0.379], ["As", 0.4073, 0.1426, 0.3788], ["As", 0.1124, 0.8921, 0.3863], ["As", 0.3911, 0.6387, 0.3786], ["As", 0.6153, 0.3875, 0.3769], ["As", 0.8808, 0.1265, 0.3862], ["As", 0.6164, 0.8641, 0.3795], ["As", 0.9014, 0.6287, 0.3814], ["Al", 0.9986, 0.2503, 0.3392], ["In", 0.2571, 0.0117, 0.3416], ["Al", 0.0102, 0.76, 0.3393], ["In", 0.2533, 0.5058, 0.3384], ["Al", 0.5079, 0.2584, 0.3348], ["In", 0.7513, 0.0021, 0.3391], ["Al", 0.5023, 0.7508, 0.3354], ["In", 0.7603, 0.5084, 0.338], ["As", 0.1142, 0.125, 0.2953], ["As", 0.3858, 0.375, 0.2953], ["As", 0.1142, 0.625, 0.2953], ["As", 0.3858, 0.875, 0.2953], ["As", 0.6142, 0.125, 0.2953], ["As", 0.8858, 0.375, 0.2953], ["As", 0.6142, 0.625, 0.2953], ["As", 0.8858, 0.875, 0.2953], ["Al", 0.0, 0.0, 0.2531], ["In", 0.25, 0.25, 0.2531], ["Al", 0.0, 0.5, 0.2531], ["In", 0.25, 0.75, 0.2531], ["Al", 0.5, 0.0, 0.2531], ["In", 0.75, 0.25, 0.2531], ["Al", 0.5, 0.5, 0.2531], ["In", 0.75, 0.75, 0.2531], ["As", 0.1142, 0.375, 0.2109], ["As", 0.3858, 0.125, 0.2109], ["As", 0.1142, 0.875, 0.2109], ["As", 0.3858, 0.625, 0.2109], ["As", 0.6142, 0.375, 0.2109], ["As", 0.8858, 0.125, 0.2109], ["As", 0.6142, 0.875, 0.2109], ["As", 0.8858, 0.625, 0.2109], ["Al", 0.0, 0.25, 0.1687], ["In", 0.25, 0.0, 0.1687], ["Al", 0.0, 0.75, 0.1687], ["In", 0.25, 0.5, 0.1687], ["Al", 0.5, 0.25, 0.1687], ["In", 0.75, 0.0, 0.1687], ["Al", 0.5, 0.75, 0.1687], ["In", 0.75, 0.5, 0.1687], ["As", 0.1142, 0.125, 0.1265], ["As", 0.3858, 0.375, 0.1265], ["As", 0.1142, 0.625, 0.1265], ["As", 0.3858, 0.875, 0.1265], ["As", 0.6142, 0.125, 0.1265], ["As", 0.8858, 0.375, 0.1265], ["As", 0.6142, 0.625, 0.1265], ["As", 0.8858, 0.875, 0.1265], ["Al", 0.0021, 0.9996, 0.0843], ["In", 0.2616, 0.2397, 0.0852], ["Al", 0.0052, 0.4952, 0.0854], ["In", 0.2473, 0.7543, 0.0813], ["Al", 0.4967, 0.0019, 0.0874], ["In", 0.7522, 0.2473, 0.0846], ["Al", 0.497, 0.5014, 0.0861], ["In", 0.7561, 0.7444, 0.0844], ["As", 0.1293, 0.3705, 0.0459], ["As", 0.386, 0.1094, 0.0409], ["As", 0.0921, 0.8666, 0.0399], ["As", 0.3984, 0.6263, 0.0407], ["As", 0.6044, 0.3689, 0.046], ["As", 0.9018, 0.143, 0.0398], ["As", 0.6183, 0.8868, 0.0496], ["As", 0.9013, 0.6231, 0.0435], ["Al", 0.0255, 0.2714, 0.9953], ["In", 0.2077, 0.0189, 0.0048], ["Al", 0.9808, 0.7328, 0.9811], ["In", 0.2513, 0.5045, 0.0027], ["Al", 0.4938, 0.2477, 0.0014], ["In", 0.7768, 0.99, 0.0099], ["Al", 0.5097, 0.7732, 0.003], ["In", 0.7438, 0.5036, 0.0137], ["O", 0.5862, 0.2247, 0.964], ["O", 0.5981, 0.2552, 0.4636], ["Si", 0.0799, 0.6454, 0.7156], ["O", 0.875, 0.882, 0.447], ["Si", 0.3959, 0.6555, 0.5946], ["O", 0.7097, 0.552, 0.9603], ["O", 0.4467, 0.3112, 0.9132], ["Sc", 0.5697, 0.7858, 0.8328], ["Si", 0.4665, 0.3737, 0.6522], ["Si", 0.6619, 0.5371, 0.6662], ["O", 0.0432, 0.7773, 0.6126], ["O", 0.6529, 0.2497, 0.715], ["O", 0.5078, 0.5744, 0.593], ["Si", 0.1797, 0.2991, 0.545], ["O", 0.3613, 0.8607, 0.5346], ["O", 0.715, 0.6729, 0.5667], ["Si", 0.6416, 0.2258, 0.5564], ["O", 0.2221, 0.7821, 0.6598], ["O", 0.3808, 0.3826, 0.8092], ["Si", 0.5771, 0.2631, 0.9185], ["O", 0.7225, 0.9557, 0.9522], ["Si", 0.0259, 0.5124, 0.9511], ["O", 0.1854, 0.5149, 0.8097], ["O", 0.1753, 0.239, 0.5868], ["O", 0.1008, 0.0377, 0.9023], ["O", 0.3983, 0.4519, 0.6825], ["Si", 0.6217, 0.9934, 0.7046], ["Si", 0.3655, 0.8949, 0.9424], ["O", 0.8265, 0.4309, 0.7685], ["Si", 0.6923, 0.0592, 0.6173], ["Si", 0.7984, 0.7077, 0.7909], ["O", 0.4212, 0.1153, 0.4891], ["O", 0.7337, 0.4043, 0.8377], ["Si", 0.8086, 0.415, 0.5701], ["Si", 0.3042, 0.7248, 0.8694], ["O", 0.6559, 0.3728, 0.9095], ["O", 0.5985, 0.0397, 0.4518], ["Si", 0.753, 0.201, 0.6884], ["O", 0.402, 0.3686, 0.6117], ["O", 0.9811, 0.4916, 0.4673], ["O", 0.7527, 0.6728, 0.4946], ["O", 0.2436, 0.9551, 0.9517], ["O", 0.7813, 0.2752, 0.6513], ["O", 0.4287, 0.5122, 0.7532], ["Si", 0.4653, 0.3923, 0.7728], ["O", 0.9714, 0.2752, 0.4847], ["O", 0.9812, 0.1458, 0.7949], ["O", 0.5837, 0.8774, 0.6876], ["Si", 0.1253, 0.1557, 0.9224], ["O", 0.5982, 0.5352, 0.5252], ["O", 0.9876, 0.3915, 0.9689], ["O", 0.3105, 0.3477, 0.5421], ["O", 0.642, 0.9378, 0.6122], ["Si", 0.2539, 0.126, 0.5957], ["O", 0.9912, 0.337, 0.8293], ["O", 0.127, 0.7027, 0.7546], ["O", 0.3739, 0.9433, 0.4426], ["Si", 0.2755, 0.6562, 0.6666], ["Si", 0.7308, 0.9366, 0.7792], ["O", 0.722, 0.9937, 0.7363], ["Si", 0.2366, 0.9189, 0.538], ["O", 0.2353, 0.1327, 0.4452], ["O", 0.5184, 0.0772, 0.7171], ["Si", 0.8199, 0.6489, 0.5365], ["O", 0.9197, 0.6048, 0.9485], ["O", 0.6617, 0.6538, 0.6434], ["O", 0.3838, 0.4378, 0.4423], ["O", 0.7861, 0.0261, 0.8093], ["O", 0.1747, 0.3877, 0.4693], ["O", 0.354, 0.6489, 0.5495], ["O", 0.7062, 0.6877, 0.8227], ["O", 0.7781, 0.7462, 0.9213], ["O", 0.8292, 0.8373, 0.7808], ["O", 0.8724, 0.1712, 0.8582], ["Si", 0.049, 0.2674, 0.7925], ["O", 0.0504, 0.8044, 0.9452], ["Si", 0.7883, 0.6115, 0.9291], ["Si", 0.0882, 0.8123, 0.6553], ["Si", 0.851, 0.1431, 0.8128], ["O", 0.0201, 0.739, 0.6875], ["O", 0.5922, 0.4257, 0.6501], ["Si", 0.9514, 0.2789, 0.8701], ["Si", 0.1014, 0.0756, 0.6545], ["O", 0.9729, 0.3555, 0.6767], ["O", 0.3174, 0.8217, 0.9046], ["Si", 0.0467, 0.3904, 0.4886], ["O", 0.8979, 0.4032, 0.6057], ["Sc", 0.2718, 0.5277, 0.471], ["O", 0.0865, 0.3988, 0.5348], ["Si", 0.7291, 0.3661, 0.7937], ["Si", 0.9414, 0.0635, 0.583], ["O", 0.9239, 0.629, 0.7977], ["O", 0.6966, 0.0795, 0.6685], ["O", 0.5997, 0.3929, 0.7823], ["Si", 0.4079, 0.2988, 0.572], ["Si", 0.0177, 0.8121, 0.5682], ["Si", 0.219, 0.4889, 0.8991], ["O", 0.0898, 0.1586, 0.9697], ["O", 0.38, 0.1663, 0.583], ["O", 0.9583, 0.9342, 0.5697], ["O", 0.9309, 0.7242, 0.5464], ["O", 0.6089, 0.8912, 0.7909], ["O", 0.1668, 0.6057, 0.4352], ["O", 0.2873, 0.6043, 0.893], ["Si", 0.3358, 0.3067, 0.9392], ["O", 0.7681, 0.2352, 0.7924], ["O", 0.1372, 0.8237, 0.5447], ["O", 0.408, 0.7252, 0.8413], ["Si", 0.5592, 0.1357, 0.4829], ["Si", 0.6162, 0.6319, 0.4925], ["O", 0.6084, 0.1607, 0.8912], ["Si", 0.313, 0.0472, 0.4686], ["O", 0.6267, 0.1281, 0.5239], ["O", 0.6954, 0.4652, 0.5896], ["O", 0.2554, 0.2035, 0.9259], ["Sc", 0.6059, 0.002, 0.9084], ["O", 0.7786, 0.64, 0.75], ["Si", 0.0213, 0.1585, 0.5042], ["Si", 0.3943, 0.7393, 0.5163], ["Si", 0.7388, 0.8191, 0.9578], ["Si", 0.881, 0.5515, 0.7575], ["O", 0.0849, 0.5068, 0.909], ["Sc", 0.1386, 0.8772, 0.9083], ["O", 0.2666, 0.4313, 0.9398], ["O", 0.2246, 0.0108, 0.5721], ["O", 0.9566, 0.1402, 0.5452], ["O", 0.391, 0.8126, 0.9783], ["O", 0.0543, 0.2507, 0.8991], ["O", 0.5292, 0.7347, 0.5051], ["Si", 0.4535, 0.5511, 0.7095], ["Si", 0.2475, 0.3965, 0.8201], ["O", 0.3883, 0.6645, 0.6943], ["O", 0.1829, 0.2843, 0.8025], ["O", 0.3219, 0.6993, 0.4788], ["O", 0.3682, 0.309, 0.9846], ["Si", 0.7545, 0.4194, 0.8821], ["O", 0.2421, 0.3931, 0.8675], ["O", 0.033, 0.3045, 0.748], ["O", 0.1022, 0.5896, 0.9806], ["O", 0.0082, 0.0562, 0.4754], ["O", 0.8684, 0.1869, 0.7127], ["O", 0.6009, 0.8752, 0.8766], ["O", 0.5318, 0.3096, 0.5528], ["O", 0.8531, 0.5128, 0.5402], ["O", 0.4367, 0.7755, 0.6103], ["O", 0.6272, 0.1665, 0.5986], ["O", 0.6268, 0.7602, 0.9747], ["O", 0.4711, 0.2465, 0.6706], ["Sc", 0.5817, 0.8008, 0.6373], ["O", 0.9862, 0.5488, 0.7287], ["O", 0.8189, 0.0735, 0.6022], ["O", 0.7755, 0.5532, 0.8885], ["Si", 0.8634, 0.3873, 0.6505], ["O", 0.1755, 0.7576, 0.8538], ["O", 0.5894, 0.5852, 0.4504], ["Si", 0.9908, 0.2524, 0.7072], ["O", 0.4483, 0.2807, 0.7456], ["O", 0.2264, 0.9798, 0.4969], ["O", 0.3033, 0.6025, 0.6244], ["O", 0.7933, 0.4901, 0.6708], ["Si", 0.6243, 0.5657, 0.5703], ["O", 0.1515, 0.1944, 0.516], ["O", 0.022, 0.1041, 0.6179], ["O", 0.7623, 0.2952, 0.5523], ["O", 0.1789, 0.5845, 0.6901], ["O", 0.8743, 0.3637, 0.895], ["Sc", 0.1072, 0.659, 0.8067], ["O", 0.0785, 0.1588, 0.6906], ["O", 0.847, 0.816, 0.9885], ["O", 0.5904, 0.5598, 0.7061], ["O", 0.4621, 0.9855, 0.9362], ["O", 0.2319, 0.0959, 0.6404], ["Si", 0.5174, 0.2141, 0.7128], ["O", 0.0739, 0.9454, 0.6655]]}, "structure_after_r2scan": {"lattice_angstrom": [[11.771, 0.0, 0.0], [0.0, 11.771, 0.0], [0.0, 0.0, 34.881]], "sites_fractional": [["Al", 0.9636, 0.9784, 0.4314], ["In", 0.2702, 0.2772, 0.4213], ["Al", 0.0371, 0.5239, 0.4232], ["In", 0.2571, 0.7573, 0.4221], ["Al", 0.4938, 0.981, 0.4152], ["In", 0.7065, 0.2264, 0.4198], ["Al", 0.4932, 0.5015, 0.4188], ["In", 0.7703, 0.7611, 0.4178], ["As", 0.112, 0.372, 0.379], ["As", 0.4028, 0.1398, 0.3778], ["As", 0.1101, 0.885, 0.3852], ["As", 0.3866, 0.634, 0.3771], ["As", 0.6137, 0.3818, 0.3775], ["As", 0.8787, 0.126, 0.3855], ["As", 0.6134, 0.8587, 0.3769], ["As", 0.8984, 0.6226, 0.3808], ["Al", 0.996, 0.248, 0.3387], ["In", 0.2535, 0.0078, 0.3414], ["Al", 0.0069, 0.7561, 0.339], ["In", 0.2488, 0.5003, 0.3382], ["Al", 0.5067, 0.2563, 0.3346], ["In", 0.7502, 0.0009, 0.339], ["Al", 0.4981, 0.7467, 0.3343], ["In", 0.7563, 0.504, 0.338], ["As", 0.1142, 0.125, 0.2953], ["As", 0.3858, 0.375, 0.2953], ["As", 0.1142, 0.625, 0.2953], ["As", 0.3858, 0.875, 0.2953], ["As", 0.6142, 0.125, 0.2953], ["As", 0.8858, 0.375, 0.2953], ["As", 0.6142, 0.625, 0.2953], ["As", 0.8858, 0.875, 0.2953], ["Al", 0.0, 0.0, 0.2531], ["In", 0.25, 0.25, 0.2531], ["Al", 0.0, 0.5, 0.2531], ["In", 0.25, 0.75, 0.2531], ["Al", 0.5, 0.0, 0.2531], ["In", 0.75, 0.25, 0.2531], ["Al", 0.5, 0.5, 0.2531], ["In", 0.75, 0.75, 0.2531], ["As", 0.1142, 0.375, 0.2109], ["As", 0.3858, 0.125, 0.2109], ["As", 0.1142, 0.875, 0.2109], ["As", 0.3858, 0.625, 0.2109], ["As", 0.6142, 0.375, 0.2109], ["As", 0.8858, 0.125, 0.2109], ["As", 0.6142, 0.875, 0.2109], ["As", 0.8858, 0.625, 0.2109], ["Al", 0.0, 0.25, 0.1687], ["In", 0.25, 0.0, 0.1687], ["Al", 0.0, 0.75, 0.1687], ["In", 0.25, 0.5, 0.1687], ["Al", 0.5, 0.25, 0.1687], ["In", 0.75, 0.0, 0.1687], ["Al", 0.5, 0.75, 0.1687], ["In", 0.75, 0.5, 0.1687], ["As", 0.1142, 0.125, 0.1265], ["As", 0.3858, 0.375, 0.1265], ["As", 0.1142, 0.625, 0.1265], ["As", 0.3858, 0.875, 0.1265], ["As", 0.6142, 0.125, 0.1265], ["As", 0.8858, 0.375, 0.1265], ["As", 0.6142, 0.625, 0.1265], ["As", 0.8858, 0.875, 0.1265], ["Al", 0.0016, 0.9987, 0.0831], ["In", 0.2617, 0.2393, 0.0843], ["Al", 0.0035, 0.4948, 0.0844], ["In", 0.2433, 0.7572, 0.0821], ["Al", 0.4957, 0.0031, 0.0864], ["In", 0.7509, 0.2495, 0.0836], ["Al", 0.4953, 0.5014, 0.0859], ["In", 0.7564, 0.7451, 0.0846], ["As", 0.1235, 0.3645, 0.0443], ["As", 0.3892, 0.1127, 0.0384], ["As", 0.0906, 0.8635, 0.0384], ["As", 0.3881, 0.6243, 0.0407], ["As", 0.6037, 0.374, 0.0446], ["As", 0.8942, 0.1368, 0.0373], ["As", 0.6116, 0.8802, 0.0485], ["As", 0.8981, 0.6227, 0.042], ["Al", 0.02, 0.262, 0.9936], ["In", 0.2146, 0.011, 0.0028], ["Al", 0.9809, 0.7191, 0.9792], ["In", 0.2481, 0.4956, 0.0011], ["Al", 0.4997, 0.2546, 0.9986], ["In", 0.7682, 0.9793, 0.0075], ["Al", 0.5117, 0.7531, 0.0028], ["In", 0.7257, 0.5247, 0.0106], ["O", 0.59, 0.2299, 0.9606], ["O", 0.5914, 0.2414, 0.4633], ["Si", 0.0685, 0.6176, 0.7114], ["O", 0.8669, 0.8773, 0.4414], ["Si", 0.389, 0.6289, 0.592], ["O", 0.715, 0.5061, 0.9535], ["O", 0.4426, 0.2915, 0.9088], ["Sc", 0.5604, 0.7676, 0.829], ["Si", 0.4594, 0.3433, 0.6504], ["Si", 0.6531, 0.5072, 0.6635], ["O", 0.0423, 0.7564, 0.6086], ["O", 0.646, 0.2201, 0.7132], ["O", 0.4972, 0.5442, 0.589], ["Si", 0.1739, 0.2812, 0.544], ["O", 0.3529, 0.8442, 0.5339], ["O", 0.7077, 0.646, 0.5654], ["Si", 0.6346, 0.1989, 0.5542], ["O", 0.2172, 0.7547, 0.6572], ["O", 0.3741, 0.3557, 0.8074], ["Si", 0.5761, 0.2518, 0.9141], ["O", 0.6882, 0.9178, 0.9544], ["Si", 0.0239, 0.5023, 0.9483], ["O", 0.1778, 0.4887, 0.804], ["O", 0.1686, 0.2186, 0.5855], ["O", 0.1075, 0.0256, 0.9028], ["O", 0.3906, 0.4228, 0.68], ["Si", 0.6169, 0.9651, 0.7023], ["Si", 0.3656, 0.8738, 0.9362], ["O", 0.8142, 0.3978, 0.7589], ["Si", 0.6871, 0.0326, 0.6149], ["Si", 0.7848, 0.6767, 0.7853], ["O", 0.4157, 0.0985, 0.4863], ["O", 0.7448, 0.3969, 0.8299], ["Si", 0.7998, 0.3881, 0.5673], ["Si", 0.2943, 0.7081, 0.8633], ["O", 0.6428, 0.362, 0.8972], ["O", 0.5942, 0.0282, 0.4481], ["Si", 0.7462, 0.173, 0.6863], ["O", 0.3952, 0.3385, 0.61], ["O", 0.9783, 0.4798, 0.467], ["O", 0.7479, 0.6544, 0.4938], ["O", 0.2444, 0.9181, 0.9535], ["O", 0.7718, 0.2476, 0.6491], ["O", 0.4229, 0.4811, 0.7508], ["Si", 0.4588, 0.3618, 0.7711], ["O", 0.9665, 0.2623, 0.4839], ["O", 0.9793, 0.1197, 0.7908], ["O", 0.5804, 0.8491, 0.6849], ["Si", 0.1233, 0.1465, 0.9218], ["O", 0.5908, 0.5152, 0.5216], ["O", 0.9899, 0.3799, 0.9652], ["O", 0.3055, 0.3263, 0.5406], ["O", 0.6415, 0.9094, 0.6092], ["Si", 0.2447, 0.1031, 0.593], ["O", 0.9847, 0.3118, 0.8254], ["O", 0.1118, 0.6748, 0.7507], ["O", 0.3681, 0.9322, 0.4381], ["Si", 0.2686, 0.6283, 0.6642], ["Si", 0.7282, 0.9108, 0.7758], ["O", 0.7199, 0.9684, 0.7328], ["Si", 0.2269, 0.9005, 0.5345], ["O", 0.2297, 0.1203, 0.4429], ["O", 0.5123, 0.0471, 0.7147], ["Si", 0.8134, 0.6245, 0.5352], ["O", 0.9159, 0.5921, 0.9454], ["O", 0.6505, 0.6231, 0.6403], ["O", 0.3773, 0.4329, 0.4407], ["O", 0.7901, 0.9965, 0.8055], ["O", 0.1706, 0.3756, 0.4687], ["O", 0.3454, 0.6295, 0.5468], ["O", 0.6901, 0.6615, 0.8165], ["O", 0.7537, 0.7187, 0.9224], ["O", 0.8197, 0.8057, 0.7753], ["O", 0.8764, 0.1411, 0.8554], ["Si", 0.0447, 0.2422, 0.7893], ["O", 0.0415, 0.7887, 0.9413], ["Si", 0.7856, 0.5855, 0.9256], ["Si", 0.084, 0.7867, 0.6521], ["Si", 0.8513, 0.1154, 0.8102], ["O", 0.0119, 0.711, 0.6824], ["O", 0.5848, 0.3957, 0.6472], ["Si", 0.9471, 0.2551, 0.8669], ["Si", 0.0967, 0.0492, 0.6521], ["O", 0.9654, 0.3264, 0.6732], ["O", 0.3072, 0.8041, 0.8988], ["Si", 0.0425, 0.3772, 0.4882], ["O", 0.8881, 0.3746, 0.6029], ["Sc", 0.2658, 0.5183, 0.4711], ["O", 0.0822, 0.3823, 0.5343], ["Si", 0.7258, 0.3388, 0.7892], ["Si", 0.9353, 0.0403, 0.5806], ["O", 0.9088, 0.5955, 0.7919], ["O", 0.6897, 0.0521, 0.6659], ["O", 0.5931, 0.3588, 0.7804], ["Si", 0.4014, 0.2723, 0.5697], ["Si", 0.0111, 0.7907, 0.5648], ["Si", 0.2137, 0.474, 0.895], ["O", 0.0847, 0.149, 0.9682], ["O", 0.3709, 0.1395, 0.5791], ["O", 0.9483, 0.9112, 0.5663], ["O", 0.9251, 0.6993, 0.5445], ["O", 0.6037, 0.8733, 0.7873], ["O", 0.1615, 0.5973, 0.4349], ["O", 0.2843, 0.5863, 0.886], ["Si", 0.3357, 0.2986, 0.9367], ["O", 0.7653, 0.2078, 0.7912], ["O", 0.1272, 0.8045, 0.5394], ["O", 0.3978, 0.7134, 0.835], ["Si", 0.5536, 0.1191, 0.4806], ["Si", 0.6107, 0.6182, 0.4913], ["O", 0.6132, 0.1419, 0.891], ["Si", 0.3072, 0.0327, 0.4655], ["O", 0.6212, 0.1027, 0.5212], ["O", 0.6849, 0.4368, 0.5859], ["O", 0.2521, 0.1952, 0.9262], ["Sc", 0.5978, 0.9807, 0.9057], ["O", 0.7655, 0.6104, 0.744], ["Si", 0.0155, 0.1435, 0.5027], ["Si", 0.3897, 0.7243, 0.5156], ["Si", 0.7313, 0.7879, 0.9611], ["Si", 0.8681, 0.5214, 0.7513], ["O", 0.0813, 0.4972, 0.9057], ["Sc", 0.1351, 0.8638, 0.9073], ["O", 0.266, 0.4221, 0.9354], ["O", 0.2091, 0.991, 0.5686], ["O", 0.9516, 0.1197, 0.5434], ["O", 0.4256, 0.7874, 0.9654], ["O", 0.0512, 0.235, 0.896], ["O", 0.5255, 0.72, 0.5062], ["Si", 0.4457, 0.521, 0.7073], ["Si", 0.2401, 0.3726, 0.8171], ["O", 0.3808, 0.6347, 0.6921], ["O", 0.178, 0.259, 0.7994], ["O", 0.3215, 0.6885, 0.4768], ["O", 0.3719, 0.3105, 0.9815], ["Si", 0.7533, 0.4051, 0.8752], ["O", 0.2311, 0.3748, 0.864], ["O", 0.0278, 0.2801, 0.7447], ["O", 0.0987, 0.5816, 0.9776], ["O", 0.0033, 0.0442, 0.4728], ["O", 0.8628, 0.1591, 0.7097], ["O", 0.5969, 0.8563, 0.8724], ["O", 0.5249, 0.2825, 0.5503], ["O", 0.8449, 0.4875, 0.5379], ["O", 0.434, 0.7478, 0.6073], ["O", 0.619, 0.138, 0.596], ["O", 0.6458, 0.7067, 0.9869], ["O", 0.465, 0.2164, 0.6688], ["Sc", 0.5783, 0.7737, 0.6345], ["O", 0.9731, 0.5216, 0.7223], ["O", 0.813, 0.0523, 0.5998], ["O", 0.7845, 0.5369, 0.8832], ["Si", 0.8549, 0.3587, 0.6478], ["O", 0.1655, 0.7333, 0.8471], ["O", 0.5829, 0.582, 0.4481], ["Si", 0.9847, 0.2258, 0.7045], ["O", 0.4404, 0.2506, 0.7436], ["O", 0.2222, 0.9605, 0.4931], ["O", 0.2966, 0.5763, 0.6218], ["O", 0.7853, 0.4625, 0.6675], ["Si", 0.6157, 0.5394, 0.5674], ["O", 0.1461, 0.1782, 0.5143], ["O", 0.0173, 0.077, 0.6155], ["O", 0.7548, 0.2684, 0.549], ["O", 0.1704, 0.5572, 0.6869], ["O", 0.864, 0.3372, 0.8903], ["Sc", 0.0952, 0.6312, 0.803], ["O", 0.073, 0.1327, 0.688], ["O", 0.8492, 0.8074, 0.9852], ["O", 0.5821, 0.5291, 0.7033], ["O", 0.4429, 0.9786, 0.9255], ["O", 0.2267, 0.0699, 0.6376], ["Si", 0.5105, 0.1841, 0.7111], ["O", 0.0709, 0.919, 0.6632]]}, "definitions": "The barrier for holes is the channel's valence edge less the insulator's, and that for electrons is the insulator's conduction edge less the channel's. By our own rule, the glass's valence edge passes over one filled level for every 20 anions, which in oxides usually puts it 0.2 to 0.7 eV under the highest, and with nitrogen can put it further. Its conduction edge passes over up to as many empty levels that are spread over fewer than ten atoms.", "run_times": ["r²SCAN and HSE06 on the channel's crystal in our DFT code (8 atoms): 322 s on 16 vCPUs (Intel Xeon).", "melt, quench and vibrations of the glass with PET-MAD, 6 runs (115 atoms): 929 to 3,135 s each on 4 vCPUs (AMD EPYC, Intel Xeon).", "r²SCAN relaxation of the glass in our DFT code, 6 runs (115 atoms): 183 to 496 s each on 16 vCPUs (AMD EPYC, Intel Xeon).", "levels of the glass in our DFT code, once with HSE06 and twice with dielectric-dependent PBE0, 6 runs (115 atoms): 244 to 432 s each on 16 vCPUs (AMD EPYC, Intel Xeon).", "melt and quench of the insulator on the channel with PET-MAD, 10 runs (262 atoms): 617 to 1,680 s each on 16 vCPUs (AMD EPYC, Intel Xeon).", "r²SCAN relaxation of the stack in our DFT code, 10 runs (262 atoms): 230 to 549 s each on 16 vCPUs (AMD EPYC, Intel Xeon)."]}